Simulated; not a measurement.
{"formula": "CrSb2Se4", "space_group": "C2/m", "property": "relaxed structure and formation energy", "method": {"name": "r²SCAN+rVV10", "program": "dft", "known_error": "On layered crystals in our tests, it missed measured formation enthalpies by 0.08 eV per atom and volumes by 1.9% on average. Its competing phases and elements may have used any of our builds. Put on one zero, their energies agreed within 0.13 meV per atom in nine of ten, but about one magnetic run in fifty ended in another state."}, "notes": ["A learned potential took the relaxation's first steps, and DFT finished it. No distortion of lower symmetry was looked for, except any that an order of spins or orbitals brings, so the crystal may be unstable against one.", "The values with spin–orbit coupling rest on a further run, with no atom moved and the spins started along c. All the others leave it out.", "The hull is built from a list of measured and predicted phases of these elements, in the same method. Most of those were relaxed by a learned potential and then loosely by DFT, which in a few left the potential's cell as it was.", "In our tests the cohesive energies of 22 transition metals missed by 0.4 eV per atom on average, and a compound carries its elements' errors in proportion.", "The states at the Fermi level are averaged over about 0.1 eV.", "A label such as Cr1 counts that element's sites, in the structure's order.", "Our list of phases has no other structure of this formula, so none was compared.", "Without a U, r²SCAN+rVV10 can turn an insulating sulfide or selenide with moments into a metal, as r²SCAN did GaV₄S₈ in our tests, though most such metals had no gap in HSE06 either.", "r²SCAN+rVV10 can give a metal moments that are too large, or that the real one lacks, and can choose the wrong order."], "values": {"formation_energy_eV_per_atom": -0.404, "energy_above_hull_meV_per_atom": 83, "cohesive_energy_eV_per_atom": 3.28, "band_gap_eV": 0.0, "states_at_fermi_level_per_eV_per_atom": 0.19, "unenhanced_sommerfeld_coefficient_mJ_per_K2_per_mol_of_atoms": 0.46, "density_g_per_cm3": 5.69, "volume_Å3_per_atom": 25.49, "magnetic_order": "ferromagnetic", "kind_of_order_is_decided_in_this_method": true, "net_moment_μB_per_formula_unit": 4.0, "formation_energy_with_spin_orbit_eV_per_atom": -0.398, "band_gap_with_spin_orbit_eV": 0.0, "states_at_fermi_level_with_spin_orbit_per_eV_per_atom": 0.2, "dimensions_of_bonding": 2, "is_polar": false, "nearest_neighbours_Å": {"Cr–Se": 2.54, "Sb–Se": 2.63}, "neighbours": {"Cr1 and Cr2": "6 Se at 2.54 to 2.71 Å [CrSe₆ octahedron, angles 84 to 96°]", "Sb1": "6 Se (3 at 2.65 to 2.74 and 3 at 3.08 to 3.18 Å)", "Sb2": "5 Se (1 at 2.63, 2 at 2.75 and 2 at 3.09 Å) [2 more Se at 3.63 Å]", "Se1": "1 Cr at 2.54 Å and 3 Sb (2 at 2.75 and 1 at 3.18 Å)", "Se2": "1 Cr at 2.57 Å and 2 Sb at 2.74 Å", "Se3 and Se4": "3 Sb (1 at 2.63 to 2.65 and 2 at 3.08 to 3.09 Å) and 2 Cr at 2.68 to 2.71 Å"}, "shortest_distances_of_other_pairs_Å": {"Cr–Sb": 3.78, "Cr–Cr": 3.99, "Sb–Sb": 3.99}, "lowest_mixture_of_other_formulas": [{"formula": "CrSbSe3", "space_group": "Pnma", "share_of_atoms": 0.714, "formation_energy_eV_per_atom": -0.586, "structure_is_from": "the Materials Project"}, {"formula": "Sb2Se3", "space_group": "Pnma", "share_of_atoms": 0.238, "formation_energy_eV_per_atom": -0.289, "structure_is_from": "the Materials Project"}, {"formula": "Sb", "share_of_atoms": 0.048}], "energy_above_that_mixture_meV_per_atom": 83}, "structure": {"cell": {"a": 12.977, "b": 3.991, "c": 15.242, "beta": 115.29}, "sites": [["Cr", "2a", 0, 0, 0], ["Cr", "2c", 0, 0, 0.5], ["Sb", "4i", 0.2283, 0, 0.3756], ["Sb", "4i", 0.3541, 0, 0.1335], ["Se", "4i", 0.0132, 0, 0.171], ["Se", "4i", 0.1608, 0, 0.673], ["Se", "4i", 0.345, 0, 0.9576], ["Se", "4i", 0.3993, 0, 0.5518]], "relaxed_in": "r²SCAN+rVV10", "before_relaxation": {"source": "a guess, made by putting other elements into another crystal's structure, and relaxing or resizing it with learned potentials", "space_group": "C2/m", "cell": {"a": 12.966, "b": 3.986, "c": 15.729, "beta": 114.1}, "sites": [["Cr", "2a", 0, 0, 0], ["Cr", "2c", 0, 0, 0.5], ["Sb", "4i", 0.2298, 0, 0.3763], ["Sb", "4i", 0.3534, 0, 0.1279], ["Se", "4i", 0.0121, 0, 0.1648], ["Se", "4i", 0.1538, 0, 0.6668], ["Se", "4i", 0.3454, 0, 0.9582], ["Se", "4i", 0.3938, 0, 0.5464]]}}, "notes_on_the_results": {"notes": ["Through its 6 Se, Cr1 shares edges with 2 Cr and 6 Sb, and corners with 6 Sb. Through its 6 Se, Cr2 shares edges with 2 Cr and 6 Sb, and corners with 4 Sb. Through its 6 Se, Sb1 shares edges with 3 Cr and 4 Sb, and corners with 3 Cr and 2 Sb (Sb–Se–Sb 118°). Through its 5 Se, Sb2 shares edges with 3 Cr and 4 Sb, and corners with 2 Cr and 2 Sb (Sb–Se–Sb 118°).", "The strongest bonds, judged by their lengths, form layers, and the shortest contact between those is Sb–Se at 3.18 Å.", "The formation energy is relative to antiferromagnetic bcc Cr, rhombohedral Sb and trigonal Se.", "It has no gap, as the valence and conduction bands overlap, by at least 0.59 eV.", "With spin–orbit coupling it has no gap, as the valence and conduction bands, of both spins together, overlap by at least 0.60 eV. Without it there is none, as they overlap by at least 0.59 eV. The two overlaps come from different k-points, so a change in them needn't all be the coupling's."]}, "run_times": {"relaxation_and_ground_state": ["The learned potential PET-OMat, first guess at the structure, which DFT may not use (14 atoms): 8 s on 4 vCPUs (AMD EPYC).", "r²SCAN+rVV10 single point, 15 runs (spin-polarised): from 9 s (14 atoms, 36 k-points) to 89 s (56 atoms, 48 k-points, light settings) on 16 vCPUs (AMD EPYC), summing to 7.5 min.", "r²SCAN+rVV10 relaxation, 4 runs (spin-polarised): from 49 s (14 atoms, 120 k-points, 9 steps) to 2.5 min (28 atoms, 160 k-points, 5 steps) on 16 vCPUs (AMD EPYC), summing to 5.7 min.", "r²SCAN+rVV10 single point with band energies, 4 runs (14 atoms, 320 k-points, spin-polarised): from 45 s (bands at 35 k-points) to 72 s (bands at 232 k-points) on 16 vCPUs (AMD EPYC), summing to 3.5 min.", "r²SCAN+rVV10 single point with density of states (14 atoms, 64 k-points, 512-point k-mesh for the density of states, spin-polarised): 34 s on 16 vCPUs (AMD EPYC).", "r²SCAN+rVV10+SOC single point with density of states (14 atoms, 64 k-points, 512-point k-mesh for the density of states): 1.9 min on 16 vCPUs (AMD EPYC).", "r²SCAN+rVV10+SOC single point with band energies (14 atoms, 64 k-points, bands at 17 k-points): 47 s on 16 vCPUs (AMD EPYC).", "Together these used 5.3 vCPU-hours."]}}